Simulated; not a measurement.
{"formula": "AuPO4", "space_group": "C2/c", "property": "band gap", "method": {"name": "HSE06, without phonons or spin–orbit coupling, but for the values that name the coupling", "program": "dft", "known_error": "In our one test on a compound with trivalent Cu, Ag or Au, the mixed-valent AgO, HSE06's gap was a few tenths of an eV narrower than the measured one, though it often overstates other metals' gaps between d levels."}, "notes": ["If this gap lies between the filled and the empty d levels of Au, excitations within that shell can absorb light far below it.", "The change that spin–orbit coupling makes to the gap is from HSE06 made self-consistent with it.", "Coordinates of k are in the reciprocal axes of the conventional cell."], "values": {"band_gap_eV": 3.56, "gap_type": "direct", "valence_top_at": "zone-boundary point k = (1, 0, 0)", "conduction_bottom_at": "zone-boundary point k = (1, 0, 0)", "least_direct_gap_eV": 3.56, "band_gap_with_spin_orbit_eV": 3.64, "least_direct_gap_with_spin_orbit_eV": 3.64}, "structure": {"cell": {"a": 7.725, "b": 5.753, "c": 7.726, "beta": 97.77}, "sites": [["Au", "4c", 0.25, 0.25, 0], ["P", "4e", 0, 0.0757, 0.25], ["O", "8f", 0.0204, 0.2264, 0.0882], ["O", "8f", 0.1694, 0.0686, 0.7859]], "relaxed_in": "r²SCAN", "starting_structure": "a calculated one from the Materials Project"}, "ground_state": {"method": "r²SCAN", "program": "dft", "energy_above_hull_meV_per_atom": 0, "band_gap_eV": 2.23, "band_gap_with_spin_orbit_eV": 2.27, "magnetic_order": "none"}, "notes_on_the_results": {"notes": ["In hindsight, the test on AgO probably shows no error of HSE06's."]}, "run_times": {"this_property": ["HSE06 single point with band energies, 2 runs (12 atoms): 23 s (30 k-points, bands at 1 k-point) and 42 s (63 k-points, bands at 3 k-points) on 16 vCPUs.", "HSE06+SOC single point with band energies (12 atoms, 30 k-points, bands at 1 k-point): 97 s on 16 vCPUs (AMD EPYC).", "Together these used 43 vCPU-minutes."]}}